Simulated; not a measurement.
{"formula": "ZnIn2SeS3", "space_group": "P2/m", "property": "spin–orbit splittings at the band edges", "method": {"name": "r²SCAN with spin–orbit coupling", "program": "dft", "known_error": "In our tests on 11 semiconductors with no atom heavier than tellurium, r²SCAN's split-off energies were typically 5% under the measured ones (in Carrier and Wei, arXiv:cond-mat/0403409), while its gaps are usually too narrow, and its spin splittings have had only one test against measurement (Sakano et al., arXiv:1205.3005)."}, "notes": ["The bands, and so the gap, were made self-consistent with spin–orbit coupling, with no atom moved.", "The crystal has an inversion, which with time reversal keeps every level twofold, so no band's spins are split.", "Coordinates of k are in the reciprocal axes of the conventional cell.", "The remaining notes are on the crystal's structure and ground state.", "The gap in r²SCAN+rVV10 is typically 20 to 30% too narrow, by our tests."], "structure": {"cell": {"a": 6.767, "b": 3.913, "c": 12.746, "beta": 99.95}, "sites": [["Zn", "2m", 0.235, 0, 0.7049], ["In", "1a", 0, 0, 0], ["In", "1e", 0.5, 0.5, 0], ["In", "2n", 0.2733, 0.5, 0.3124], ["Se", "2n", 0.3521, 0.5, 0.6216], ["S", "2m", 0.1041, 0, 0.3719], ["S", "2m", 0.2969, 0, 0.8918], ["S", "2n", 0.2013, 0.5, 0.1094]], "relaxed_in": "r²SCAN+rVV10", "starting_structure": "a calculated one, made by putting other elements into a structure from the Materials Project or the Crystallography Open Database and relaxing it with the learned potential PET-OMat"}, "values": {"r²SCAN_gap_without_the_coupling_eV": 1.67, "r²SCAN_gap_with_the_coupling_eV": 1.64, "valence_top_at": "zone-boundary point k = (0, 0, 0.5)", "conduction_bottom_at": "Γ", "valence_spin_splitting_meV": 0, "valence_spin_splitting_coefficient_α_eV_Å": 0, "conduction_spin_splitting_meV": 0, "conduction_spin_splitting_coefficient_α_eV_Å": 0}, "ground_state": {"method": "r²SCAN+rVV10", "program": "dft", "energy_above_hull_meV_per_atom": 13, "magnetic_order": "none"}, "notes_on_the_results": {"notes": ["Without the coupling, the valence edge at the zone-boundary point k = (0, 0, 0.5) has three levels within 226 meV. With it, the second pair of levels there lies 135 meV lower than the first, and the third 280 meV lower. The closest fit to one threefold level has a split-off energy of 142 meV. That doesn't count as a value, since without the coupling another level lies only 199 meV beyond them, and may be among those pairs.", "Without the coupling, the conduction edge isn't a threefold level that lies clear of the other bands, so it gets no split-off energy."]}, "run_times": {"this_property": ["r²SCAN single point (14 atoms, 30 k-points): 9 s on 4 vCPUs (Intel Xeon 6975P-C).", "r²SCAN single point (14 atoms, 120 k-points): 3 s on one H100 GPU.", "r²SCAN single point with band energies, 2 runs (14 atoms, 30 k-points): 8 s (bands at 21 k-points) and 21 s (bands at 87 k-points) on 4 vCPUs (AMD EPYC).", "r²SCAN+SOC single point with band energies (14 atoms, 30 k-points, with a search for the band edges over many further k-points): 12 s on 16 vCPUs (AMD EPYC).", "Together these used 5.7 vCPU-minutes and 3 s of an H100."]}}